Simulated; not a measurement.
{"material": "amorphous Al₈₃Lu₁₂Si₅ oxide", "nominal_atomic_percent": {"Al": 32.87, "Lu": 4.75, "O": 60.4, "Si": 1.98}, "how_its_cells_were_made": "The learned potential PET-MAD-S 1.6 cooled 6 melts of about 101 atoms (starting temperature 3100 to 3400 K) at 68 to 76 K/ps, with its pressure corrected to DFT's, to 45% of their starting temperature, and then to 300 K in a few ps. VASP, in r²SCAN+rVV10 without spin, then relaxed each glass's atoms and volume at 0 K. Springs kept the hot anions from pairing. So fast a quench leaves more disorder than a real glass has, and the composition may really crystallise or unmix.", "cell": "Number 5 of 6. One cell's values scatter about the glass's.", "atoms_in_the_cell": {"Al": 33, "Lu": 5, "O": 61, "Si": 2}, "structure": {"method": "A learned potential's quench, last relaxed in r²SCAN+rVV10 by our DFT code.", "cubic_cell_side_angstrom": 10.454, "positions_angstrom": {"Al": [[10.17, 3.57, 7.29], [3.27, 3.86, 1.47], [5.87, 1.01, 5.14], [3.23, 1.43, 8.89], [1.78, 5.2, 5.14], [8.2, 2.69, 0.59], [3.67, 6.82, 3.02], [7.08, 3.39, 3.12], [2.27, 2.04, 3.87], [6.08, 8.18, 6.21], [3.76, 2.99, 6.21], [8.1, 6.15, 7.28], [4.01, 6.86, 8.52], [4.82, 9.48, 10.29], [5.57, 8.93, 2.83], [7.42, 7.76, 9.95], [3.64, 9.95, 5.11], [0.96, 5.68, 2.0], [9.21, 8.6, 7.83], [8.98, 5.24, 9.53], [9.57, 0.95, 8.94], [2.08, 8.68, 8.73], [0.85, 6.01, 7.72], [4.83, 3.74, 9.03], [8.44, 5.68, 1.88], [1.73, 0.2, 0.07], [10.19, 8.91, 0.34], [4.76, 5.93, 5.66], [7.27, 0.3, 2.44], [10.02, 3.65, 4.12], [9.18, 8.43, 3.45], [7.25, 6.13, 4.23], [0.86, 3.31, 10.11]], "Lu": [[4.72, 1.37, 1.4], [5.62, 5.69, 0.92], [6.7, 0.66, 8.43], [1.93, 9.22, 2.61], [7.14, 3.35, 6.52]], "O": [[3.34, 6.01, 4.67], [5.87, 7.09, 4.72], [3.98, 5.24, 2.21], [6.98, 1.22, 6.46], [4.18, 1.37, 5.68], [10.14, 8.76, 2.05], [9.95, 5.95, 1.06], [0.28, 4.79, 9.2], [3.32, 2.48, 2.54], [8.64, 4.37, 7.89], [8.76, 10.31, 7.88], [2.27, 0.01, 8.72], [4.98, 7.51, 1.88], [4.66, 5.48, 9.34], [2.0, 7.04, 2.45], [8.76, 3.91, 2.95], [10.04, 2.61, 0.86], [6.67, 5.11, 2.85], [9.46, 3.19, 5.7], [7.5, 9.13, 3.28], [3.52, 2.91, 8.01], [5.35, 9.67, 5.78], [1.68, 4.35, 0.99], [6.02, 9.96, 1.27], [3.38, 10.12, 0.97], [0.09, 2.35, 8.51], [2.41, 0.33, 4.1], [9.69, 6.72, 7.79], [4.76, 0.77, 9.57], [1.42, 8.7, 10.41], [1.1, 4.54, 6.76], [8.69, 6.71, 3.47], [3.91, 8.72, 3.66], [7.51, 5.42, 5.78], [6.44, 2.68, 4.51], [10.37, 0.13, 10.21], [8.1, 1.56, 9.76], [1.11, 6.75, 5.91], [1.16, 0.59, 1.77], [4.59, 3.39, 0.34], [0.53, 8.81, 7.44], [6.21, 2.93, 8.41], [0.03, 8.81, 4.69], [3.84, 8.4, 9.29], [5.7, 0.41, 3.44], [0.71, 4.96, 3.71], [6.33, 8.99, 9.37], [0.5, 2.29, 3.41], [9.04, 8.34, 9.65], [2.18, 2.03, 10.22], [8.93, 0.86, 2.41], [2.25, 6.86, 8.32], [7.49, 6.27, 8.98], [7.97, 4.42, 0.39], [4.95, 4.3, 6.23], [6.88, 2.2, 1.77], [2.47, 3.36, 5.06], [2.54, 8.96, 6.04], [7.4, 6.94, 1.03], [4.94, 7.04, 7.03], [7.73, 7.95, 6.83]], "Si": [[10.35, 1.52, 2.08], [1.05, 8.38, 5.91]]}}, "density": {"method": "The volume that VASP's r²SCAN+rVV10 gave after the learned potential's quench.", "known_error": "It was 4% from the measured density (root mean square) in 45 oxide glasses and dense films.", "g_per_cm3": 4.07}, "thermal_conductivity": {"method": "Calculated by the harmonic theory of Allen and Feldman, in r²SCAN+rVV10 without spin, by our plane-wave PAW DFT code. That relaxed the cell's atoms again at its volume, to 0.003 eV/Å, and found its force constants by perturbation theory, at 500 eV and Γ. They were interpolated to 4×4×4 wavevectors, with the long-ranged forces of the Born charges. A mode's diffusivity sums its couplings to the others by the heat flux, and we gave that sum's delta function a Gaussian's standard deviation of 1.4 meV, which is four spacings of the lower half of the modes. The modes have Bose–Einstein statistics, and the structure is frozen at every temperature. Anharmonicity, the long free paths of sound waves, any electrons' heat and a film's interfaces are left out.", "known_error": "It usually reads low, and it failed its check on films. For about 55 bulk oxide glasses at room temperature, it gave a median 0.8 of the measured value, and 0.65 to 1.1 for eight in ten. About a quarter of those were measured as diffusivities, which we multiplied by our own heat capacities. For 19 oxide and nitride films the median was 0.8 too, but that range was 0.5 to 1.6, and it predicted the changes between one laboratory's films no better than assuming none. In–Zn and In–Ga–Zn oxides read 0.45 to 0.75, and no oxide of Hf or Zr could be checked. Other temperatures are nearly unchecked, and the cold values can be much lower still, as Si₃N₄'s was at 100 K.", "at_300_k_w_per_m_k": 1.16, "along_x_y_and_z_at_300_k_w_per_m_k": [1.13, 1.22, 1.13], "by_temperature_w_per_m_k": {"100 K": 0.436, "150 K": 0.696, "200 K": 0.899, "250 K": 1.05, "300 K": 1.16, "400 K": 1.31, "500 K": 1.39, "600 K": 1.44}}, "dielectric_response": {"method": "Perturbation theory in r²SCAN+rVV10 by our DFT code, on a shifted 2×2×2 mesh, with the ions' part from the harmonic modes at Γ. One soft mode can dominate that part in a cell.", "known_error": "These weren't themselves checked against measurements. In 356 oxide cells both constants were a median 2% above those of a method in VASP, whose static constant erred by about 25% against measured oxides. That one was 1.6 to 1.8 times too high for five of nine films with much La or Zr, and only 0.4 to 0.6 of the four highest measured constants, those of Nb₂O₅, SrTa₂O₆, LaLuO₃ and a bismuth borate.", "electronic_dielectric_constant": 2.92, "static_dielectric_constant": 9.47, "mean_born_charges_e": {"Al": 2.76, "Lu": 3.46, "O": -1.88, "Si": 3.25}}, "run_times": ["r²SCAN+rVV10 relaxation, perturbation theory with a field and Allen–Feldman sums in our DFT code (101 atoms): 372 s on 16 vCPUs (AMD EPYC)."]}